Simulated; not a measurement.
{"material": "amorphous Hf₅₇Si₂₄Mg₁₉ oxide", "family": "amorphous high-κ oxides", "design": {"base": "Hf", "second": "Si", "second_percent": 24, "third": "Mg", "third_percent": 19, "fourth": null, "fourth_percent": 0, "nitrogen": 0}, "nominal_atomic_percent": {"Hf": 20.28, "Mg": 6.76, "O": 64.41, "Si": 8.54}, "method": "One cell of this glass, which learned potentials quenched from the melt and DFT then relaxed. One cell's values scatter about the glass's. Springs kept the hot anions from pairing. So fast a quench leaves more disorder than a real glass has, and the composition may really crystallise or unmix. VASP then calculated the cells in r²SCAN+rVV10 at one k-point, without spin. A learned potential proposes how the ions follow a strain or a field, and directions in which it slides are pinned. That can leave one cell's modulus a fifth too high. The moduli are Voigt's averages, an upper bound. Neighbours are counted within 1.32 times the cation's usual distance to its three nearest anions, and their means are over the cations. The mean bond length averages each kind of bond's median. The formation energy is from the elements' crystals and molecules, with no correction. The electrons' responses are plain r²SCAN's. The spectrum is of independent electrons on a finer mesh, with the empty bands raised by HSE06's shift. Tauc's line is fitted where α is 30,000 to 200,000 per cm, and no gap is given where it ends well below the cells' lowest transitions. The index is at 633 nm, from ε∞ in a finite field, with that spectrum's dispersion.", "check_against_measurements": {"summary": "Against measurements on dense films and bulk glasses of oxides and oxynitrides, this method's mean error, and its root-mean-square error in a change, were: density 1% low and 5% (45 cases); Young's modulus 18% low and 21% (29 cases); index 1% high and 3% (34 cases); dielectric constant κ 3% low and 37% (76 cases); Tauc gap 13% low and 23% (31 cases, and 1 with no value). Over amorphous materials of all sorts, they were 1% high and 2% for 50 bond lengths, and 1% high and 13% for 53 coordination numbers. No formation energy or thermal conductivity was compared.", "properties": {"density": {"bar": "met", "least_change_taken_as_resolved": "12%"}, "Young's modulus": {"bar": "missed, with an error in a change of 21% (23% among films), against a bar of 11% and 64% for predicting no change", "least_change_taken_as_resolved": "26%"}, "refractive index": {"bar": "missed, with an error in a change of 4.1% among films, against a bar of 3.5% and 19% for predicting no change", "least_change_taken_as_resolved": "7%"}, "dielectric constant κ": {"bar": "missed, with an error in a change of 37% (45% among films), against a bar of 15% and 90% for predicting no change", "least_change_taken_as_resolved": "57%"}, "Tauc gap": {"bar": "missed, with an error in a change of 23%, against a bar of 9% and 39% for predicting no change", "least_change_taken_as_resolved": "26%"}, "mean bond length": {"bar": "missed, with an error in a change of 2.7% among films, against a bar of 2% and 22% for predicting no change", "least_change_taken_as_resolved": "4%"}, "mean coordination number": {"bar": "missed, with an error in a change of 13% (15% among films), against a bar of 10% and 69% for predicting no change", "least_change_taken_as_resolved": "17%"}}}, "atoms_in_the_cell": {"Hf": 20, "Mg": 7, "O": 63, "Si": 8}, "density_g_per_cm3": 6.796, "youngs_modulus_gpa": 111.779, "mean_coordination": 5.286, "mean_bond_length_angstrom": 1.996, "formation_energy_ev_per_atom": -3.408, "static_dielectric_constant": 11.862, "refractive_index": 1.886, "tauc_gap_ev": 5.75, "bulk_modulus_gpa": 91.766, "shear_modulus_gpa": 43.092, "electronic_dielectric_constant": 3.471, "hse06_gap_between_levels_at_gamma_ev": 5.641, "failures": [], "structure_from_the_learned_potential": {"cubic_cell_side_angstrom": 10.694, "positions_angstrom": {"Hf": [[4.291, 0.185, 5.272], [6.63, 0.63, 9.364], [4.526, 4.075, 9.012], [3.622, 8.441, 2.574], [0.205, 6.186, 7.776], [9.355, 5.777, 0.605], [0.219, 10.076, 8.599], [10.512, 3.801, 3.447], [0.454, 7.598, 3.352], [10.615, 2.441, 8.343], [7.68, 1.719, 6.327], [5.879, 5.76, 1.128], [3.27, 6.385, 6.235], [10.105, 1.822, 0.835], [2.751, 5.304, 2.889], [7.647, 7.375, 3.649], [5.473, 2.559, 2.593], [2.368, 6.564, 10.115], [2.975, 3.106, 5.803], [2.189, 1.729, 3.033]], "Mg": [[2.427, 2.903, 0.319], [8.379, 4.505, 7.84], [9.588, 8.86, 0.356], [0.132, 0.461, 5.137], [4.991, 9.012, 10.626], [3.699, 9.287, 8.155], [7.336, 10.378, 4.353]], "O": [[8.273, 4.488, 9.924], [1.86, 3.611, 2.189], [1.282, 3.02, 4.721], [7.175, 3.862, 6.392], [0.698, 5.612, 3.25], [7.296, 0.297, 7.626], [10.219, 0.837, 9.701], [2.287, 0.01, 8.501], [5.016, 9.579, 6.673], [0.896, 9.225, 10.49], [1.527, 9.172, 2.394], [6.831, 8.183, 8.038], [10.423, 4.346, 7.538], [9.144, 9.064, 9.064], [0.26, 6.234, 9.884], [8.095, 1.892, 0.025], [3.089, 4.704, 10.27], [8.999, 4.265, 4.587], [6.846, 9.954, 0.245], [8.844, 0.793, 5.065], [2.793, 7.222, 3.968], [7.701, 6.083, 1.942], [2.23, 6.186, 8.036], [6.206, 2.76, 9.296], [6.459, 3.646, 1.05], [4.002, 2.289, 4.218], [0.547, 2.973, 10.231], [9.163, 10.594, 1.323], [3.192, 4.893, 4.85], [10.687, 1.804, 2.885], [2.247, 0.566, 4.721], [3.765, 1.943, 1.71], [4.56, 9.698, 3.718], [8.691, 2.524, 7.926], [5.215, 7.634, 1.567], [4.95, 10.446, 9.245], [5.63, 5.471, 9.883], [9.677, 3.923, 1.543], [6.663, 3.356, 3.921], [6.827, 5.888, 4.641], [1.434, 0.83, 1.115], [1.853, 2.525, 7.529], [6.12, 0.949, 5.198], [0.017, 0.686, 7.133], [3.541, 2.266, 9.464], [8.149, 7.213, 10.323], [8.84, 6.535, 7.871], [0.327, 8.369, 7.48], [2.727, 8.503, 6.475], [4.626, 4.749, 2.33], [6.745, 0.955, 2.341], [5.092, 7.027, 6.466], [0.541, 9.144, 4.896], [7.005, 8.579, 5.289], [3.677, 7.902, 9.557], [7.529, 9.235, 2.743], [1.024, 6.685, 5.82], [3.976, 1.504, 6.937], [3.393, 9.693, 0.925], [10.111, 7.409, 1.6], [3.947, 4.431, 7.161], [9.417, 7.351, 4.241], [2.583, 6.752, 1.442]], "Si": [[6.052, 8.329, 6.587], [7.56, 10.436, 1.63], [8.21, 7.748, 8.776], [1.174, 8.31, 6.096], [7.389, 4.408, 4.867], [7.328, 3.277, 10.426], [1.79, 9.938, 0.951], [2.938, 1.461, 8.203]]}}, "structure_relaxed_by_dft": {"cubic_cell_side_angstrom": 10.671, "positions_angstrom": {"Hf": [[4.273, 0.181, 5.259], [6.636, 0.621, 9.318], [4.52, 4.071, 8.987], [3.627, 8.423, 2.564], [0.196, 6.18, 7.752], [9.346, 5.751, 0.612], [0.213, 10.058, 8.577], [10.483, 3.786, 3.466], [0.458, 7.57, 3.357], [10.588, 2.44, 8.318], [7.657, 1.739, 6.281], [5.874, 5.727, 1.118], [3.262, 6.372, 6.213], [10.084, 1.82, 0.844], [2.752, 5.286, 2.88], [7.631, 7.359, 3.632], [5.455, 2.551, 2.602], [2.349, 6.565, 10.093], [2.961, 3.1, 5.795], [2.18, 1.714, 3.021]], "Mg": [[2.424, 2.913, 0.324], [8.35, 4.503, 7.83], [9.574, 8.821, 0.359], [0.128, 0.469, 5.11], [4.993, 8.998, 10.594], [3.691, 9.264, 8.139], [7.308, 10.355, 4.34]], "O": [[8.264, 4.472, 9.912], [1.846, 3.597, 2.199], [1.261, 2.999, 4.732], [7.123, 3.879, 6.396], [0.701, 5.584, 3.266], [7.276, 0.296, 7.562], [10.219, 0.846, 9.682], [2.281, 0.006, 8.482], [5.007, 9.568, 6.657], [0.906, 9.182, 10.458], [1.533, 9.153, 2.391], [6.797, 8.179, 8.044], [10.395, 4.337, 7.509], [9.111, 9.061, 9.049], [0.25, 6.232, 9.861], [8.086, 1.871, 0.022], [3.096, 4.712, 10.259], [8.967, 4.267, 4.613], [6.837, 9.925, 0.235], [8.823, 0.809, 5.024], [2.804, 7.201, 3.959], [7.689, 6.056, 1.938], [2.22, 6.183, 8.021], [6.196, 2.745, 9.261], [6.441, 3.616, 1.045], [3.987, 2.27, 4.215], [0.543, 2.984, 10.213], [9.159, 10.563, 1.317], [3.169, 4.875, 4.834], [10.67, 1.788, 2.888], [2.238, 0.553, 4.708], [3.754, 1.941, 1.698], [4.582, 9.668, 3.709], [8.657, 2.519, 7.906], [5.206, 7.596, 1.563], [4.937, 10.445, 9.215], [5.645, 5.451, 9.844], [9.656, 3.904, 1.562], [6.661, 3.334, 3.926], [6.768, 5.882, 4.603], [1.428, 0.825, 1.101], [1.855, 2.518, 7.529], [6.095, 0.956, 5.174], [0.012, 0.693, 7.108], [3.539, 2.273, 9.454], [8.14, 7.191, 10.311], [8.814, 6.531, 7.852], [0.323, 8.352, 7.468], [2.723, 8.504, 6.46], [4.618, 4.713, 2.327], [6.735, 0.952, 2.335], [5.083, 7.014, 6.457], [0.524, 9.129, 4.878], [7.003, 8.56, 5.282], [3.675, 7.888, 9.543], [7.52, 9.209, 2.729], [1.03, 6.681, 5.796], [3.973, 1.501, 6.921], [3.403, 9.679, 0.921], [10.096, 7.386, 1.608], [3.93, 4.434, 7.142], [9.397, 7.308, 4.243], [2.559, 6.741, 1.444]], "Si": [[6.044, 8.319, 6.576], [7.552, 10.414, 1.618], [8.182, 7.737, 8.768], [1.168, 8.309, 6.083], [7.351, 4.417, 4.868], [7.314, 3.255, 10.398], [1.794, 9.912, 0.942], [2.947, 1.453, 8.198]]}}, "run_times": ["melt and quench on the learned potential PET-MAD-S 1.6 (with VASP's single points, to correct its pressure), 6 runs (98 to 101 atoms): 4,608 to 4,715 s each on 4 vCPUs (AMD EPYC).", "r²SCAN+rVV10 relaxation in VASP, 6 runs (98 to 101 atoms): 288 to 470 s each on 16 vCPUs (AMD EPYC, Intel Xeon).", "r²SCAN response to a field in VASP, 4 runs (98 to 101 atoms): 1,195 to 1,464 s each on 16 vCPUs (AMD EPYC).", "r²SCAN+rVV10 force constants in VASP, 4 runs (98 to 101 atoms): 460 to 726 s each on 16 vCPUs (AMD EPYC, Intel Xeon).", "r²SCAN+rVV10 elastic constants in VASP, 6 runs (98 to 101 atoms): 658 to 1,280 s each on 16 vCPUs (AMD EPYC, Intel Xeon).", "HSE06 levels in VASP, 4 runs (98 to 101 atoms): 162 to 203 s each on 16 vCPUs (AMD EPYC).", "r²SCAN optical spectrum in VASP, 4 runs (98 to 101 atoms): 353 to 685 s each on 16 vCPUs (AMD EPYC, Intel Xeon).", "r²SCAN response to a field in VASP (again, by damped steps, as the Born charges had missed their sum rule) (98 atoms): 2,490 s on 16 vCPUs (AMD EPYC)."]}